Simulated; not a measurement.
{"material": "amorphous Si₇₄P₂₆ oxide", "family": "silicate glasses and oxynitrides", "design": {"base": "Si", "second": "P", "second_percent": 26, "third": null, "third_percent": 0, "fourth": null, "fourth_percent": 0, "nitrogen": 0}, "nominal_atomic_percent": {"O": 68.05, "P": 8.31, "Si": 23.64}, "method": "One cell of this glass, which learned potentials quenched from the melt and DFT then relaxed. One cell's values scatter about the glass's. Springs kept the hot anions from pairing. So fast a quench leaves more disorder than a real glass has, and the composition may really crystallise or unmix. VASP then calculated the cells in r²SCAN+rVV10 at one k-point, without spin. A cell counts as relaxed if no force is over 0.15 eV/Å. A learned potential proposes how the ions follow a strain or a field, and directions in which it slides are pinned. That can leave one cell's modulus a fifth too high. The moduli are Voigt's averages, an upper bound. Neighbours are counted within 1.32 times the cation's usual distance to its three nearest anions, and their means are over the cations. The mean bond length averages each kind of bond's median. The formation energy is from the elements' crystals and molecules, whose runs had their own cutoff and k-meshes, with no correction. The electrons' responses are plain r²SCAN's. The spectrum is of independent electrons on a finer mesh, with the empty bands raised by HSE06's shift. Tauc's line is fitted where α is 30,000 to 200,000 per cm, and no gap is given where it ends well below the cells' lowest transitions. The index is at 633 nm, from ε∞ in a finite field, with that spectrum's dispersion.", "check_against_measurements": {"summary": "Against measurements on dense films and bulk glasses of oxides and oxynitrides, this method's mean error, and its root-mean-square error in a change, were: density 1% low and 5% (45 cases); Young's modulus 18% low and 21% (29 cases); index 1% high and 3% (34 cases); dielectric constant κ 3% low and 37% (76 cases); Tauc gap 13% low and 23% (31 cases, and 1 with no value). Over amorphous materials of all sorts, they were 1% high and 2% for 50 bond lengths, and 1% high and 13% for 53 coordination numbers. No formation energy or thermal conductivity was compared.", "properties": {"density": {"bar": "met", "least_change_taken_as_resolved": "12%"}, "Young's modulus": {"bar": "missed, with an error in a change of 21% (23% among films), against a bar of 11% and 64% for predicting no change", "least_change_taken_as_resolved": "26%"}, "refractive index": {"bar": "missed, with an error in a change of 4.1% among films, against a bar of 3.5% and 19% for predicting no change", "least_change_taken_as_resolved": "7%"}, "dielectric constant κ": {"bar": "missed, with an error in a change of 37% (45% among films), against a bar of 15% and 90% for predicting no change", "least_change_taken_as_resolved": "57%"}, "Tauc gap": {"bar": "missed, with an error in a change of 23%, against a bar of 9% and 39% for predicting no change", "least_change_taken_as_resolved": "26%"}, "mean bond length": {"bar": "missed, with an error in a change of 2.7% among films, against a bar of 2% and 22% for predicting no change", "least_change_taken_as_resolved": "4%"}, "mean coordination number": {"bar": "missed, with an error in a change of 13% (15% among films), against a bar of 10% and 69% for predicting no change", "least_change_taken_as_resolved": "17%"}}}, "atoms_in_the_cell": {"O": 68, "P": 8, "Si": 24}, "density_g_per_cm3": 2.233, "youngs_modulus_gpa": 59.176, "mean_coordination": 4.031, "mean_bond_length_angstrom": 1.604, "formation_energy_ev_per_atom": -2.78, "static_dielectric_constant": 4.074, "refractive_index": 1.462, "tauc_gap_ev": 8.144, "bulk_modulus_gpa": 34.655, "shear_modulus_gpa": 24.344, "electronic_dielectric_constant": 2.116, "hse06_gap_between_levels_at_gamma_ev": 6.549, "failures": [], "structure_from_the_learned_potential": {"cubic_cell_side_angstrom": 11.418, "positions_angstrom": {"O": [[6.582, 5.488, 10.476], [9.611, 2.704, 10.118], [8.596, 0.798, 0.332], [10.061, 1.034, 3.199], [1.132, 3.271, 3.904], [1.014, 0.847, 2.249], [4.256, 9.501, 11.365], [3.229, 11.206, 1.368], [10.735, 6.157, 6.671], [6.019, 5.909, 7.514], [6.332, 8.27, 6.588], [1.847, 7.033, 10.552], [2.964, 6.54, 3.358], [8.286, 6.915, 7.557], [3.645, 10.018, 6.786], [4.946, 3.87, 0.496], [3.579, 3.31, 5.063], [5.351, 5.563, 2.933], [7.797, 6.601, 2.776], [1.202, 9.258, 6.136], [10.455, 8.407, 0.591], [8.954, 6.969, 5.048], [2.601, 5.017, 0.363], [1.701, 9.857, 11.273], [7.273, 4.523, 1.36], [3.531, 3.295, 9.917], [4.019, 4.408, 7.745], [9.451, 2.365, 7.531], [7.079, 2.888, 10.717], [0.309, 1.945, 8.693], [7.905, 0.603, 9.517], [7.987, 2.257, 5.407], [2.832, 10.218, 4.319], [8.642, 7.23, 10.536], [9.149, 9.812, 10.175], [5.624, 2.111, 4.136], [6.63, 10.362, 11.063], [1.192, 6.72, 1.498], [2.789, 2.232, 7.852], [10.954, 10.353, 1.948], [4.435, 5.85, 5.45], [8.516, 9.828, 1.335], [2.911, 8.739, 1.816], [7.489, 8.935, 3.985], [0.311, 10.837, 4.214], [10.721, 4.426, 8.421], [1.57, 11.328, 7.684], [5.972, 3.72, 6.159], [7.304, 4.217, 3.914], [2.016, 8.92, 8.649], [11.016, 8.046, 9.499], [8.587, 4.635, 6.362], [1.696, 4.365, 8.67], [5.035, 7.931, 3.972], [5.749, 9.638, 2.119], [10.454, 3.279, 5.238], [6.523, 7.719, 9.072], [1.087, 8.354, 3.621], [1.237, 6.59, 8.027], [3.445, 1.537, 3.208], [3.941, 0.876, 5.534], [6.276, 7.814, 0.252], [5.425, 10.384, 4.66], [9.789, 8.373, 2.98], [1.051, 4.373, 6.249], [0.112, 5.236, 11.177], [0.912, 1.89, 6.051], [2.737, 2.376, 0.85]], "P": [[0.598, 3.247, 5.254], [2.965, 3.615, 8.517], [1.326, 5.936, 0.141], [9.831, 9.276, 1.712], [11.195, 0.18, 2.945], [2.912, 9.825, 0.662], [4.091, 2.059, 4.518], [6.755, 7.296, 7.582]], "Si": [[9.182, 6.141, 6.41], [8.475, 7.706, 3.733], [2.562, 1.172, 1.91], [8.123, 10.93, 10.79], [5.797, 9.341, 0.538], [6.471, 4.181, 0.014], [6.718, 3.081, 4.883], [7.038, 7.038, 10.473], [3.416, 3.636, 0.102], [1.345, 9.625, 4.577], [5.065, 4.951, 6.613], [4.455, 6.445, 3.95], [5.942, 9.219, 3.672], [2.122, 9.85, 7.356], [9.128, 3.118, 6.158], [2.041, 7.581, 2.571], [9.795, 8.37, 10.485], [1.345, 1.472, 7.565], [0.424, 5.257, 7.55], [1.144, 7.671, 9.193], [6.928, 5.243, 2.742], [4.014, 10.664, 5.348], [10.402, 2.887, 8.744], [8.3, 1.844, 10.509]]}}, "structure_relaxed_by_dft": {"cubic_cell_side_angstrom": 11.433, "positions_angstrom": {"O": [[6.595, 5.486, 10.482], [9.62, 2.702, 10.129], [8.605, 0.779, 0.315], [10.093, 1.045, 3.213], [1.145, 3.28, 3.917], [1.025, 0.819, 2.257], [4.265, 9.499, 11.4], [3.24, 11.215, 1.378], [10.745, 6.174, 6.7], [6.026, 5.912, 7.527], [6.32, 8.267, 6.605], [1.872, 7.049, 10.565], [2.971, 6.559, 3.367], [8.283, 6.921, 7.563], [3.656, 10.02, 6.785], [4.939, 3.89, 0.482], [3.582, 3.309, 5.081], [5.354, 5.581, 2.931], [7.801, 6.612, 2.787], [1.205, 9.275, 6.147], [10.464, 8.432, 0.598], [8.967, 6.977, 5.058], [2.569, 5.007, 0.339], [1.724, 9.874, 11.285], [7.269, 4.534, 1.361], [3.523, 3.307, 9.923], [4.027, 4.406, 7.755], [9.471, 2.377, 7.536], [7.084, 2.885, 10.746], [0.314, 1.957, 8.7], [7.901, 0.618, 9.513], [8.002, 2.26, 5.408], [2.838, 10.217, 4.321], [8.658, 7.236, 10.54], [9.154, 9.821, 10.189], [5.617, 2.109, 4.154], [6.638, 10.365, 11.077], [1.21, 6.725, 1.491], [2.793, 2.244, 7.859], [10.945, 10.371, 1.962], [4.449, 5.85, 5.456], [8.512, 9.815, 1.36], [2.903, 8.757, 1.823], [7.506, 8.945, 3.998], [0.313, 10.846, 4.215], [10.746, 4.436, 8.442], [1.592, 11.35, 7.682], [5.986, 3.719, 6.174], [7.294, 4.224, 3.923], [2.03, 8.938, 8.661], [11.041, 8.063, 9.524], [8.604, 4.643, 6.365], [1.707, 4.378, 8.664], [5.049, 7.943, 3.998], [5.758, 9.633, 2.126], [10.477, 3.291, 5.246], [6.532, 7.718, 9.08], [1.081, 8.363, 3.624], [1.243, 6.606, 8.043], [3.444, 1.548, 3.214], [3.922, 0.871, 5.529], [6.291, 7.814, 0.248], [5.434, 10.408, 4.657], [9.809, 8.376, 2.985], [1.046, 4.388, 6.253], [0.09, 5.309, 11.16], [0.91, 1.909, 6.062], [2.739, 2.37, 0.844]], "P": [[0.601, 3.26, 5.261], [2.969, 3.623, 8.523], [1.323, 5.959, 0.129], [9.834, 9.286, 1.725], [11.213, 0.178, 2.954], [2.923, 9.837, 0.673], [4.085, 2.061, 4.527], [6.755, 7.295, 7.592]], "Si": [[9.194, 6.152, 6.42], [8.493, 7.713, 3.74], [2.567, 1.17, 1.914], [8.118, 10.945, 10.77], [5.811, 9.34, 0.545], [6.472, 4.185, 0.015], [6.723, 3.077, 4.891], [7.052, 7.037, 10.481], [3.408, 3.639, 0.096], [1.344, 9.634, 4.583], [5.074, 4.948, 6.623], [4.462, 6.456, 3.959], [5.958, 9.229, 3.684], [2.133, 9.864, 7.363], [9.146, 3.122, 6.156], [2.039, 7.591, 2.575], [9.81, 8.378, 10.503], [1.35, 1.479, 7.571], [0.432, 5.268, 7.564], [1.156, 7.69, 9.21], [6.933, 5.252, 2.747], [4.02, 10.675, 5.348], [10.416, 2.897, 8.756], [8.308, 1.848, 10.523]]}}, "run_times": ["melt and quench on the learned potential PET-MAD-S 1.6 (100 atoms): 3,401 s on 4 vCPUs (Intel Xeon).", "r²SCAN+rVV10 relaxation in VASP, 6 runs (97 to 100 atoms): 239 to 824 s each on 16 vCPUs (AMD EPYC, Intel Xeon).", "r²SCAN response to a field in VASP, 4 runs (97 to 100 atoms): 677 to 2,007 s each on 16 vCPUs (AMD EPYC, Intel Xeon).", "r²SCAN response to a field in VASP (again, by damped steps, as the Born charges had missed their sum rule), 2 runs (97 to 100 atoms): 2,397 to 2,890 s each on 16 vCPUs (AMD EPYC).", "r²SCAN+rVV10 force constants in VASP, 4 runs (97 to 100 atoms): 410 to 667 s each on 16 vCPUs (AMD EPYC, Intel Xeon).", "r²SCAN+rVV10 elastic constants in VASP, 6 runs (97 to 100 atoms): 590 to 1,212 s each on 16 vCPUs (AMD EPYC, Intel Xeon).", "HSE06 levels in VASP, 4 runs (97 to 100 atoms): 112 to 152 s each on 16 vCPUs (AMD EPYC, Intel Xeon).", "r²SCAN optical spectrum in VASP, 4 runs (97 to 100 atoms): 386 to 870 s each on 16 vCPUs (AMD EPYC, Intel Xeon).", "melt and quench on the learned potential PET-MAD-S 1.6 (with VASP's single points, to correct its pressure), 5 runs (97 atoms): 5,869 to 6,828 s each on 4 vCPUs (AMD EPYC)."]}